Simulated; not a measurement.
{"material": "amorphous Sn₅₅Ga₂₈Zn₁₇ oxide", "family": "amorphous oxide semiconductors", "design": {"base": "Sn", "second": "Zn", "second_percent": 17, "third": "Ga", "third_percent": 28, "fourth": null, "fourth_percent": 0}, "nominal_atomic_percent": {"Ga": 10.41, "O": 62.83, "Sn": 20.45, "Zn": 6.32}, "method": "One cell of this glass, which learned potentials quenched from the melt and DFT then relaxed. One cell's values scatter about the glass's. Springs kept the hot anions from pairing. So fast a quench leaves more disorder than a real glass has, and the composition may really crystallise or unmix. VASP then calculated the cells in r²SCAN+rVV10 at one k-point, without spin. A cell counts as relaxed if no force is over 0.15 eV/Å. A learned potential proposes how the ions follow a strain or a field, and directions in which it slides are pinned. That can leave one cell's modulus a fifth too high. The moduli are Voigt's averages, an upper bound. Neighbours are counted within 1.32 times the cation's usual distance to its three nearest anions, and their means are over the cations. The mean bond length averages each kind of bond's median. The formation energy is from the elements' crystals and molecules, whose runs had their own cutoff and k-meshes, with no correction. The electrons' responses are plain r²SCAN's. ε∞ is from our DFT code, by perturbation theory on a 3×3×3 mesh, with the cells as VASP had relaxed them. The ions' part of κ is VASP's, with Born charges from a finite field at one k-point. The spectrum is VASP's, of independent electrons on a 3×3×3 mesh, with the empty bands raised by HSE06's shift. Tauc's line is fitted where α is 30,000 to 200,000 per cm, and no gap is given where it ends well below the cells' lowest transitions. The index is at 633 nm, from our DFT code's ε∞, with that spectrum's dispersion.", "check_against_measurements": {"summary": "Against measurements on dense films and bulk glasses of oxides and oxynitrides, this method's mean error, and its root-mean-square error in a change, were: density 1% low and 5% (45 cases); Young's modulus 18% low and 21% (29 cases); index 1% high and 3% (34 cases); dielectric constant κ 3% low and 37% (76 cases); Tauc gap 13% low and 23% (31 cases, and 1 with no value). Over amorphous materials of all sorts, they were 1% high and 2% for 50 bond lengths, and 1% high and 13% for 53 coordination numbers. No formation energy or thermal conductivity was compared. Those cases had ε∞ from VASP's finite field at one k-point, so the index and κ with our DFT code's ε∞ haven't been compared with measurements.", "properties": {"density": {"bar": "met", "least_change_taken_as_resolved": "12%"}, "Young's modulus": {"bar": "missed, with an error in a change of 21% (23% among films), against a bar of 11% and 64% for predicting no change", "least_change_taken_as_resolved": "26%"}, "refractive index": {"bar": "missed, with an error in a change of 4.1% among films, against a bar of 3.5% and 19% for predicting no change", "least_change_taken_as_resolved": "7%"}, "dielectric constant κ": {"bar": "missed, with an error in a change of 37% (45% among films), against a bar of 15% and 90% for predicting no change", "least_change_taken_as_resolved": "57%"}, "mean bond length": {"bar": "missed, with an error in a change of 2.7% among films, against a bar of 2% and 22% for predicting no change", "least_change_taken_as_resolved": "4%"}, "mean coordination number": {"bar": "missed, with an error in a change of 13% (15% among films), against a bar of 10% and 69% for predicting no change", "least_change_taken_as_resolved": "17%"}}}, "atoms_in_the_cell": {"Ga": 10, "O": 61, "Sn": 20, "Zn": 6}, "density_g_per_cm3": 6.194, "youngs_modulus_gpa": 120.445, "mean_coordination": 5.222, "mean_bond_length_angstrom": 2.012, "formation_energy_ev_per_atom": -1.8, "static_dielectric_constant": 14.225, "refractive_index": 2.075, "bulk_modulus_gpa": 113.98, "shear_modulus_gpa": 45.489, "electronic_dielectric_constant": 4.12, "hse06_gap_between_levels_at_gamma_ev": 2.381, "failures": [], "structure_from_the_learned_potential": {"cubic_cell_side_angstrom": 10.598, "positions_angstrom": {"Ga": [[3.594, 7.336, 3.894], [5.818, 10.233, 8.084], [7.242, 0.577, 5.626], [5.656, 4.81, 4.744], [3.451, 9.15, 6.893], [9.204, 5.768, 2.209], [1.005, 1.105, 6.599], [9.117, 8.758, 3.664], [8.882, 3.631, 4.582], [3.579, 1.665, 2.235]], "O": [[3.397, 2.405, 3.986], [10.541, 4.912, 1.226], [7.057, 3.9, 4.043], [2.594, 8.828, 3.219], [9.024, 2.493, 3.107], [5.041, 3.494, 5.986], [1.745, 1.014, 2.239], [3.141, 10.448, 5.651], [7.073, 3.955, 8.244], [4.114, 3.448, 8.978], [4.356, 5.558, 3.727], [7.785, 9.97, 4.143], [6.306, 8.811, 1.463], [2.924, 7.765, 5.552], [2.494, 3.897, 1.697], [0.539, 0.361, 5.017], [6.455, 7.906, 9.54], [0.286, 10.449, 7.782], [3.644, 5.871, 0.558], [1.302, 6.11, 9.697], [8.66, 1.35, 8.757], [5.751, 5.172, 10.148], [8.699, 7.12, 7.316], [2.249, 8.174, 7.842], [8.834, 9.851, 10.425], [0.761, 3.187, 4.27], [3.834, 10.512, 8.483], [3.594, 8.458, 10.395], [2.645, 2.007, 7.008], [1.975, 6.157, 3.177], [2.594, 4.765, 5.752], [10.311, 8.216, 9.037], [7.037, 2.82, 0.192], [1.1, 7.815, 1.022], [7.042, 0.89, 1.919], [0.075, 2.602, 7.138], [1.226, 2.159, 9.569], [4.079, 6.088, 8.145], [5.21, 8.659, 7.243], [5.081, 3.174, 2.121], [9.719, 1.661, 0.564], [7.785, 4.756, 1.6], [9.494, 4.218, 9.17], [9.654, 5.309, 3.913], [8.9, 7.617, 2.085], [3.742, 1.895, 0.322], [5.826, 1.07, 6.934], [7.551, 9.64, 6.832], [5.326, 8.377, 4.264], [0.475, 5.89, 6.967], [1.401, 10.134, 10.47], [10.4, 8.192, 4.939], [8.621, 6.42, 10.228], [4.349, 10.584, 2.102], [6.145, 0.119, 9.799], [8.373, 2.004, 5.777], [6.017, 5.936, 6.194], [5.773, 0.927, 4.415], [7.963, 7.329, 4.655], [8.942, 4.512, 6.201], [10.249, 10.06, 2.7]], "Sn": [[3.097, 1.684, 9.007], [7.068, 2.888, 2.308], [7.753, 0.962, 0.013], [7.672, 4.618, 10.15], [7.865, 8.182, 0.367], [10.486, 0.595, 9.605], [4.24, 1.57, 5.663], [1.707, 5.863, 1.194], [6.551, 7.907, 5.916], [4.755, 6.96, 9.812], [9.556, 6.434, 5.604], [5.244, 4.546, 7.662], [10.057, 6.247, 8.727], [6.016, 9.98, 3.089], [1.443, 9.618, 1.864], [0.128, 1.441, 3.382], [2.533, 4.285, 3.801], [8.741, 2.963, 7.526], [4.267, 3.913, 0.444], [1.634, 8.248, 9.67]], "Zn": [[4.812, 9.899, 0.34], [9.355, 9.079, 7.509], [2.473, 6.402, 6.87], [0.087, 3.33, 0.127], [1.036, 3.974, 6.378], [1.54, 9.164, 4.868]]}}, "structure_relaxed_by_dft": {"cubic_cell_side_angstrom": 10.598, "positions_angstrom": {"Ga": [[3.595, 7.34, 3.896], [5.851, 10.223, 8.076], [7.238, 0.579, 5.615], [5.651, 4.811, 4.733], [3.446, 9.16, 6.909], [9.202, 5.768, 2.213], [1.017, 1.096, 6.585], [9.115, 8.749, 3.663], [8.884, 3.627, 4.586], [3.576, 1.671, 2.231]], "O": [[3.399, 2.414, 3.982], [10.544, 4.912, 1.228], [7.06, 3.901, 4.042], [2.596, 8.833, 3.22], [9.015, 2.482, 3.103], [5.04, 3.492, 5.977], [1.739, 1.02, 2.233], [3.109, 10.468, 5.67], [7.064, 3.951, 8.245], [4.114, 3.46, 8.972], [4.349, 5.564, 3.715], [7.779, 9.966, 4.143], [6.313, 8.803, 1.458], [2.923, 7.772, 5.558], [2.487, 3.89, 1.688], [0.512, 0.357, 5.008], [6.461, 7.913, 9.528], [0.293, 10.442, 7.782], [3.642, 5.873, 0.557], [1.301, 6.099, 9.701], [8.661, 1.353, 8.757], [5.762, 5.183, 10.17], [8.699, 7.119, 7.321], [2.242, 8.173, 7.854], [8.841, 9.851, 10.42], [0.758, 3.175, 4.271], [3.837, 10.51, 8.493], [3.595, 8.455, 10.4], [2.647, 2.035, 7.007], [1.955, 6.156, 3.182], [2.608, 4.765, 5.758], [10.307, 8.209, 9.054], [7.033, 2.813, 0.187], [1.103, 7.813, 1.032], [7.047, 0.887, 1.92], [0.069, 2.592, 7.138], [1.232, 2.162, 9.569], [4.087, 6.098, 8.143], [5.208, 8.652, 7.239], [5.086, 3.185, 2.116], [9.727, 1.661, 0.575], [7.787, 4.746, 1.6], [9.491, 4.213, 9.172], [9.661, 5.306, 3.919], [8.902, 7.619, 2.08], [3.752, 1.896, 0.315], [5.819, 1.071, 6.924], [7.549, 9.644, 6.838], [5.327, 8.381, 4.26], [0.478, 5.879, 6.976], [1.403, 10.137, 10.467], [10.396, 8.185, 4.953], [8.611, 6.416, 10.228], [4.343, 10.583, 2.092], [6.154, 0.121, 9.797], [8.374, 2.008, 5.776], [6.018, 5.936, 6.191], [5.761, 0.933, 4.397], [7.963, 7.317, 4.655], [8.924, 4.519, 6.212], [10.246, 10.049, 2.691]], "Sn": [[3.102, 1.689, 9.003], [7.069, 2.885, 2.309], [7.759, 0.961, 0.015], [7.674, 4.608, 10.153], [7.873, 8.183, 0.359], [10.488, 0.601, 9.602], [4.238, 1.576, 5.656], [1.707, 5.864, 1.196], [6.546, 7.905, 5.908], [4.763, 6.964, 9.815], [9.558, 6.425, 5.613], [5.242, 4.553, 7.649], [10.054, 6.239, 8.734], [6.011, 9.978, 3.074], [1.448, 9.622, 1.861], [0.117, 1.436, 3.367], [2.514, 4.285, 3.807], [8.738, 2.966, 7.526], [4.27, 3.917, 0.44], [1.63, 8.243, 9.679]], "Zn": [[4.791, 9.923, 0.316], [9.367, 9.077, 7.507], [2.469, 6.407, 6.875], [0.109, 3.328, 0.142], [1.068, 3.958, 6.418], [1.534, 9.159, 4.877]]}}, "run_times": ["r²SCAN response to a field in our DFT code, 4 runs (97 to 99 atoms): 25 to 28 s each on one H100."]}